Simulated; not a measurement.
{"formula": "YMg4Pd", "space_group": "Pmma", "property": "orbital make-up of the electronic states", "method": {"name": "r²SCAN, with Löwdin's projections of the states", "program": "our DFT code", "known_error": "In our tests on 61 crystals, our DFT code and VASP agreed within 0.05 eV on a centre and 1 point on a share nine times in ten, but another choice of orbitals often changes a share by 10 to 60% of itself, and typically moves a centre by 0.1 eV, or by 0.3 for an early metal's d and 0.7 for a metal's p."}, "notes": ["Our DFT code projects the states on free atoms' orbitals, made orthogonal by Löwdin's method, and our own script averages over energy, so counts and shares are approximate.", "A shell's centre is the mean energy of the middle 80% of its filled states, over all its element's atoms, and its marks are the means around their 10% and 90% points. Its count includes its share of the bonds, so a formally empty shell has one too.", "Energies are from the Fermi level, and states are counted down to −12 eV, or −17 for Y 4d. A shell may have gaps between its marks, so its centre is a mean and needn't be a level. Weight in a distant band can pull a mark far out, and the centre too.", "Densities of states are of both spins, and are converged to about 5%, except beside narrow peaks and in dips. Those at the Fermi level are averaged over about 0.1 eV, so beside a steep edge they take in its tail.", "The d shell of Y is wide enough to take in part of the neighbours' states, so its weight in the filled states and at the Fermi level can be too high."], "caution": "Some of these results are doubtful; see the notes after them.", "values": {"filled_shells": {"Y 4d": {"electrons_per_atom": 2.5, "centre_eV": -1.3, "lower_mark_eV": -3.6, "upper_mark_eV": -0.2}, "Pd 4d": {"electrons_per_atom": 9.6, "centre_eV": -3.46, "lower_mark_eV": -4.0, "upper_mark_eV": -2.6}}, "states_at_the_fermi_level_per_eV_per_atom": 0.52, "mean_states_per_eV_per_atom_in_ranges_from_the_fermi_level": {"−1.5 to 0 eV": 0.49, "−0.3 to 0 eV": 0.54, "0 to 0.3 eV": 0.51, "0 to 1.5 eV": 0.51}, "shares_at_the_fermi_level_percent": {"Y 4d": 47, "Pd 4d": 4, "the rest": 50}, "states_at_the_fermi_level_per_eV_per_atom_of_its_element": {"Y 4d": 1.45, "Pd 4d": 0.11}}, "structure": {"cell": {"a": 8.717, "b": 4.164, "c": 7.406}, "sites": [["Y", "2e", 0.25, 0, 0.4044], ["Mg", "2a", 0, 0, 0], ["Mg", "2f", 0.25, 0.5, 0.0497], ["Mg", "4j", 0.0602, 0.5, 0.6948], ["Pd", "2e", 0.25, 0, 0.7943]], "relaxed_in": "r²SCAN", "starting_structure": "a calculated one from the Alexandria database"}, "ground_state": {"method": "r²SCAN", "program": "our DFT code", "energy_above_hull_meV_per_atom": 19, "magnetic_order": "none"}, "notes_on_the_results": {"notes": ["Within 1.5 eV of the Fermi level the density of states, per eV and atom and averaged over about 0.1 eV, is highest (0.84) at +1.25 eV. Within 1.5 eV of the Fermi level it is lowest (0.34) at +0.70 eV.", "The rest of the states lies in shells that aren't named, such as most elements' outer s, or in no orbital, as between the atoms. At the Fermi level it is so large that the named shells are a poor description. Most metals' empty p shells aren't projected on, so their neighbours' counts and shares take in part of that weight."]}, "run_times": {"this_property": ["Our DFT code, r²SCAN single point with density of states (12 atoms, 180 k-points, 1,152-point k-mesh for the density of states): 25 s on 16 vCPUs (AMD EPYC)."]}}